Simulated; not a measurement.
{"material": "amorphous Be₀.₉Ba₀.₁O₀.₈₆N₀.₁ on monolayer MoSe₂", "family": "amorphous insulators on monolayer channels", "design": {"channel": "MoSe2", "host": "Be", "guest": "Ba", "share": 0.1, "nitrogen": 0.1}, "what": "one periodic stack of amorphous Be₀.₉Ba₀.₁O₀.₈₆N₀.₁ and monolayer MoSe₂, with two interfaces", "formula": "Ba9Be79Mo12H8N8O80Se24", "method": "A stack is periodic, with one perfect trigonal prismatic sheet of 12 formula units between the two faces of a film of the insulator. The film was melted and quenched alone by the learned potential PET-MAD, with every mass set to 25 u, and four hydrogens on each face, which extra anions balance (two H₂O in an oxide). Restraints kept it within 21 Å, the anions apart, and each hydrogen on an anion near its face. That potential, with D3's dispersion, laid the sheet on the film and set the stack's height. Then r²SCAN+rVV10 relaxed its atoms for up to about eight steps at Γ, and r²SCAN at one other k-point lined up the sheet and the film's middle by the potentials at their atoms. The insulator's edges are medians over 6 cells of the glass alone, which PET-MAD quenched and r²SCAN relaxed. They are from PBE0 with 1/ε∞ of exact exchange, in one snapshot of PET-MAD's zero-point and 300 K vibrations. The sheet is cut from the 2H crystal, as r²SCAN+rVV10 relaxes that. Its edges are the free sheet's in HSE06, each moved as spin–orbit coupling moves r²SCAN's. The code is our DFT code, but for the crystal, the spin–orbit shifts and the glass's ε∞, which are VASP's.", "check_against_measurements": {"summary": "This method failed its check, against 20 barriers for holes by photoemission on MoS₂ and WS₂ of one or more layers. A change of insulator was 1.31 eV off (root mean square), where 0.5 was allowed and predicting no change gives 1.28. The values were 1.0 eV off, and the worst, one each of TiO₂ and ZnO, 2.5 eV. Three changes of channel on silica were 0.95 eV off, against 0.57. Six conduction edges by internal photoemission were from 0.4 eV too low to 1.4 eV too high. These figures are from before hydrogen was tethered to the anions in the melt. The channel's gap, which the barrier for electrons subtracts, is unchecked, as are the density, the permittivity and the bonds.", "properties": {}}, "caveats": ["The barriers rest on the dipoles of the film's faces, which the potential and the assumed amount of hydrogen set, and the standard errors leave that out. The potential feels no long-range field, and nothing keeps a film unpolarised. So a stack's barriers are for the film's middle, between faces whose own can differ by 2 eV. An insulator that is grown on a sheet may meet it quite differently, and its screening of the sheet's gap isn't included.", "A stack has a gap if r²SCAN gives it over 0.3 eV at its one k-point. The others are averaged in, and the mean is unsound if they are the majority.", "By our own rule, a cell is partly crystallised if its cations' strongest Bragg peak is over half a perfect crystal's. Glassy ones have 0.15 to 0.4 of it, and some lie between.", "The hybrid's gaps of these glasses can miss those of real films by about 2 eV either way. Silica's is 9.9 eV against a measured 8.9 (Afanas'ev and Stesmans, 2000).", "The quick quench leaves defects in some films, such as molecules of water, or silicon with under four anions."], "this_stack": {"electron_barrier_ev": 3.506, "hole_barrier_ev": 1.356, "r2scan_gap_at_one_k_point_ev": 1.008}, "mean_of_all_stacks": {"electron_barrier_ev": 3.432, "hole_barrier_ev": 1.429, "percent_with_a_gap": 93.75}, "partly_crystallised": false, "strongest_bragg_peak_of_the_cations": 0.118, "closest_pair_across_without_hydrogen": {"atoms": "Se–Be", "angstrom": 2.85}, "hydrogens_on_no_anion": 0, "oxygens_with_two_or_more_hydrogens": 0, "quench_ps": 15.3, "structure_from_learned_potential": {"lattice_angstrom": [[11.46, 0.0, 0.0], [-5.73, 9.924, 0.0], [0.0, 0.0, 25.162]], "sites_fractional": [["Mo", 0.16, 0.6348, 0.059], ["Se", 0.8269, 0.3012, 0.9924], ["Se", 0.8286, 0.3028, 0.1247], ["Mo", 0.3262, 0.9672, 0.0605], ["Se", 0.9945, 0.6374, 0.9934], ["Se", 0.9939, 0.6332, 0.1253], ["Mo", 0.16, 0.1341, 0.0597], ["Se", 0.83, 0.8036, 0.9961], ["Se", 0.8272, 0.8019, 0.1266], ["Mo", 0.3247, 0.4664, 0.0593], ["Se", 0.9936, 0.1334, 0.9935], ["Se", 0.9948, 0.1375, 0.1254], ["Mo", 0.4939, 0.8036, 0.06], ["Se", 0.1604, 0.4682, 0.9924], ["Se", 0.1589, 0.468, 0.1241], ["Mo", 0.4941, 0.3008, 0.0592], ["Se", 0.1603, 0.9673, 0.9943], ["Se", 0.1609, 0.9691, 0.1264], ["Mo", 0.6617, 0.6352, 0.0603], ["Se", 0.3267, 0.2999, 0.9935], ["Se", 0.328, 0.3015, 0.1245], ["Mo", 0.8274, 0.9696, 0.0606], ["Se", 0.4927, 0.6342, 0.996], ["Se", 0.4927, 0.6351, 0.1246], ["Mo", 0.6615, 0.1347, 0.0597], ["Se", 0.3274, 0.8022, 0.994], ["Se", 0.3258, 0.8003, 0.126], ["Mo", 0.8286, 0.4687, 0.0586], ["Se", 0.4927, 0.1318, 0.9952], ["Se", 0.4945, 0.1354, 0.1256], ["Mo", 0.995, 0.8018, 0.0608], ["Se", 0.6607, 0.4693, 0.9935], ["Se", 0.6622, 0.4669, 0.1245], ["Mo", 0.9939, 0.3017, 0.0584], ["Se", 0.6614, 0.9679, 0.9942], ["Se", 0.6602, 0.9693, 0.1261], ["O", 0.3913, 0.6307, 0.8701], ["Be", 0.1245, 0.6511, 0.815], ["Be", 0.4985, 0.8941, 0.4615], ["Be", 0.1606, 0.3633, 0.5931], ["N", 0.9006, 0.8924, 0.7218], ["Be", 0.6, 0.7398, 0.4643], ["Be", 0.9564, 0.3181, 0.4251], ["Be", 0.7483, 0.1129, 0.4521], ["O", 0.6803, 0.9388, 0.6917], ["O", 0.8169, 0.267, 0.4577], ["O", 0.6013, 0.5868, 0.5953], ["O", 0.9925, 0.6657, 0.8208], ["Be", 0.8126, 0.3405, 0.6222], ["Ba", 0.9795, 0.6532, 0.5744], ["Be", 0.2049, 0.5946, 0.6394], ["Be", 0.1945, 0.2229, 0.8095], ["O", 0.1294, 0.3702, 0.716], ["Be", 0.0451, 0.4595, 0.7245], ["O", 0.6421, 0.8048, 0.5197], ["Be", 0.1778, 0.1158, 0.31], ["Be", 0.954, 0.8064, 0.6838], ["O", 0.4933, 0.8964, 0.8704], ["Be", 0.9415, 0.0933, 0.434], ["O", 0.8319, 0.3187, 0.5632], ["O", 0.6079, 0.6155, 0.4469], ["Be", 0.1318, 0.7112, 0.7023], ["Be", 0.8524, 0.2266, 0.7029], ["O", 0.3464, 0.3404, 0.6775], ["O", 0.9932, 0.0068, 0.4578], ["Be", 0.9994, 0.9308, 0.3303], ["Be", 0.631, 0.808, 0.657], ["Be", 0.3953, 0.4025, 0.8106], ["O", 0.093, 0.94, 0.8035], ["Be", 0.4424, 0.3076, 0.8682], ["Ba", 0.63, 0.2407, 0.3711], ["Be", 0.5067, 0.5933, 0.8812], ["Be", 0.026, 0.8936, 0.4325], ["O", 0.0143, 0.2495, 0.6011], ["O", 0.7412, 0.8248, 0.6141], ["Be", 0.2864, 0.6924, 0.2929], ["Be", 0.9089, 0.9956, 0.2731], ["Be", 0.5018, 0.1658, 0.7187], ["Be", 0.4172, 0.8171, 0.6169], ["O", 0.3682, 0.5736, 0.5304], ["Be", 0.9756, 0.9282, 0.5103], ["O", 0.8738, 0.5925, 0.4158], ["O", 0.2449, 0.3889, 0.8086], ["O", 0.4998, 0.7438, 0.6145], ["Be", 0.4076, 0.9757, 0.6885], ["Ba", 0.9738, 0.2985, 0.8326], ["Be", 0.8587, 0.6515, 0.4706], ["O", 0.2664, 0.8453, 0.7049], ["Be", 0.8314, 0.9856, 0.7108], ["Be", 0.3648, 0.4391, 0.5356], ["N", 0.7927, 0.0471, 0.4043], ["Be", 0.3076, 0.9383, 0.4295], ["Be", 0.6265, 0.533, 0.494], ["O", 0.0364, 0.249, 0.4342], ["N", 0.0089, 0.0877, 0.3217], ["O", 0.1232, 0.5333, 0.7819], ["Be", 0.4996, 0.4903, 0.4169], ["O", 0.642, 0.3764, 0.2895], ["O", 0.3911, 0.0195, 0.3774], ["O", 0.7768, 0.9826, 0.2544], ["Be", 0.2232, 0.9491, 0.6833], ["O", 0.5341, 0.0484, 0.7282], ["O", 0.7716, 0.5643, 0.7472], ["Be", 0.4998, 0.5663, 0.7264], ["O", 0.6508, 0.7158, 0.8927], ["Be", 0.9238, 0.7404, 0.2777], ["O", 0.362, 0.4703, 0.3974], ["O", 0.9902, 0.4455, 0.3892], ["O", 0.0508, 0.7316, 0.2657], ["O", 0.8431, 0.6863, 0.6491], ["O", 0.5892, 0.5548, 0.2359], ["Be", 0.0396, 0.5911, 0.2667], ["Be", 0.6387, 0.9361, 0.3892], ["O", 0.1889, 0.9642, 0.4256], ["Be", 0.0837, 0.9927, 0.6162], ["N", 0.9971, 0.9962, 0.5674], ["O", 0.4262, 0.4118, 0.3063], ["O", 0.8834, 0.3548, 0.7356], ["N", 0.3493, 0.0985, 0.6944], ["O", 0.105, 0.5757, 0.6801], ["Be", 0.4028, 0.325, 0.3589], ["Be", 0.7508, 0.3464, 0.7002], ["Be", 0.0564, 0.2468, 0.316], ["Be", 0.7549, 0.7835, 0.8462], ["O", 0.5449, 0.81, 0.4267], ["O", 0.2512, 0.7538, 0.8424], ["Ba", 0.5544, 0.1472, 0.566], ["O", 0.5113, 0.3663, 0.4019], ["O", 0.9426, 0.8318, 0.3783], ["Be", 0.8786, 0.3683, 0.5065], ["Be", 0.2959, 0.3457, 0.2668], ["Be", 0.2406, 0.5031, 0.2664], ["Be", 0.7508, 0.7649, 0.741], ["Be", 0.4236, 0.9296, 0.3406], ["N", 0.7545, 0.197, 0.6524], ["O", 0.5104, 0.4746, 0.7673], ["O", 0.2815, 0.1828, 0.3574], ["N", 0.2414, 0.3053, 0.5606], ["O", 0.3565, 0.8661, 0.4649], ["O", 0.1922, 0.3728, 0.3058], ["Be", 0.3112, 0.2724, 0.6121], ["O", 0.4695, 0.4514, 0.8711], ["O", 0.1763, 0.1383, 0.6351], ["O", 0.9087, 0.1386, 0.7249], ["O", 0.3618, 0.5639, 0.7261], ["Be", 0.2294, 0.4763, 0.7638], ["Be", 0.5399, 0.4424, 0.5774], ["Be", 0.0895, 0.1643, 0.5823], ["O", 0.6921, 0.7783, 0.794], ["O", 0.9053, 0.8445, 0.8618], ["O", 0.4897, 0.4235, 0.518], ["O", 0.5647, 0.9509, 0.3418], ["O", 0.6277, 0.6858, 0.6963], ["O", 0.9918, 0.5069, 0.4874], ["Ba", 0.497, 0.8118, 0.7668], ["Be", 0.3591, 0.6222, 0.5865], ["Be", 0.7865, 0.4867, 0.2952], ["O", 0.7833, 0.0452, 0.5671], ["Be", 0.623, 0.4465, 0.7489], ["O", 0.1423, 0.1461, 0.7413], ["O", 0.4828, 0.9617, 0.6366], ["Be", 0.176, 0.8475, 0.2934], ["N", 0.5973, 0.3204, 0.7135], ["O", 0.922, 0.2501, 0.3244], ["Be", 0.9488, 0.5197, 0.4302], ["O", 0.9675, 0.7961, 0.4869], ["O", 0.8261, 0.4575, 0.6538], ["Be", 0.6314, 0.0447, 0.6748], ["Be", 0.8751, 0.6805, 0.3702], ["Be", 0.9968, 0.8011, 0.831], ["O", 0.0552, 0.1354, 0.842], ["O", 0.9117, 0.8646, 0.2738], ["O", 0.3352, 0.2368, 0.8241], ["O", 0.3631, 0.6187, 0.3092], ["O", 0.5169, 0.2327, 0.8806], ["O", 0.0937, 0.8886, 0.6502], ["Ba", 0.254, 0.5958, 0.4504], ["Be", 0.3364, 0.4825, 0.3383], ["O", 0.1591, 0.9635, 0.3172], ["O", 0.9118, 0.4692, 0.2901], ["Be", 0.6837, 0.9543, 0.5263], ["Be", 0.0625, 0.2155, 0.7213], ["Be", 0.0406, 0.987, 0.7528], ["Be", 0.3652, 0.7556, 0.8714], ["Be", 0.914, 0.6304, 0.768], ["Be", 0.2519, 0.1751, 0.6931], ["Be", 0.6123, 0.7272, 0.5754], ["O", 0.2532, 0.4936, 0.6271], ["Ba", 0.3565, 0.0222, 0.8186], ["O", 0.2996, 0.8279, 0.3065], ["Be", 0.846, 0.9548, 0.5854], ["Be", 0.5569, 0.4385, 0.2758], ["O", 0.8149, 0.6281, 0.3136], ["Ba", 0.6335, 0.7479, 0.3048], ["O", 0.1674, 0.5847, 0.2593], ["Be", 0.4742, 0.3048, 0.6725], ["Be", 0.7103, 0.679, 0.6376], ["Ba", 0.2392, 0.2143, 0.4603], ["Be", 0.8563, 0.1906, 0.5942], ["O", 0.9973, 0.6999, 0.7182], ["Be", 0.2813, 0.4396, 0.6841], ["O", 0.3045, 0.4497, 0.2226], ["Be", 0.0148, 0.9899, 0.8434], ["O", 0.7615, 0.5554, 0.5113], ["Be", 0.9509, 0.3951, 0.3311], ["O", 0.4755, 0.3064, 0.6085], ["Be", 0.8449, 0.582, 0.687], ["O", 0.2751, 0.7087, 0.5986], ["Be", 0.8836, 0.1117, 0.3512], ["O", 0.2425, 0.1924, 0.2546], ["Be", 0.2586, 0.0355, 0.3691], ["O", 0.622, 0.0202, 0.4879], ["H", 0.7589, 0.0554, 0.2578], ["H", 0.6552, 0.5725, 0.2089], ["H", 0.1959, 0.1552, 0.2219], ["H", 0.3958, 0.508, 0.2107], ["H", 0.5872, 0.2656, 0.9065], ["H", 0.5696, 0.9138, 0.8918], ["H", 0.3168, 0.5458, 0.8566], ["H", 0.6973, 0.7118, 0.924]]}, "structure_after_r2scan": {"lattice_angstrom": [[11.46, 0.0, 0.0], [-5.73, 9.924, 0.0], [0.0, 0.0, 25.162]], "sites_fractional": [["Mo", 0.1523, 0.5711, 0.0587], ["Se", 0.8181, 0.2386, 0.9926], ["Se", 0.8199, 0.2388, 0.1252], ["Mo", 0.3191, 0.9054, 0.0593], ["Se", 0.9862, 0.5723, 0.993], ["Se", 0.9871, 0.5713, 0.1256], ["Mo", 0.1525, 0.0715, 0.0589], ["Se", 0.8225, 0.7397, 0.9947], ["Se", 0.82, 0.7382, 0.1258], ["Mo", 0.3166, 0.4039, 0.0581], ["Se", 0.9851, 0.0703, 0.9928], ["Se", 0.9865, 0.0731, 0.1253], ["Mo", 0.4862, 0.7406, 0.0583], ["Se", 0.1511, 0.4046, 0.9916], ["Se", 0.1505, 0.4035, 0.1243], ["Mo", 0.4861, 0.2385, 0.059], ["Se", 0.1529, 0.905, 0.9929], ["Se", 0.1537, 0.9063, 0.1258], ["Mo", 0.6535, 0.5719, 0.0591], ["Se", 0.3189, 0.2375, 0.9925], ["Se", 0.3195, 0.2398, 0.1244], ["Mo", 0.8193, 0.9055, 0.0598], ["Se", 0.4847, 0.5714, 0.9938], ["Se", 0.485, 0.5726, 0.1225], ["Mo", 0.6525, 0.0718, 0.0594], ["Se", 0.3187, 0.7394, 0.9927], ["Se", 0.3192, 0.7379, 0.1251], ["Mo", 0.8198, 0.4057, 0.0592], ["Se", 0.4857, 0.071, 0.9934], ["Se", 0.4858, 0.0721, 0.1255], ["Mo", 0.9879, 0.7387, 0.0599], ["Se", 0.6535, 0.406, 0.9933], ["Se", 0.6528, 0.405, 0.1253], ["Mo", 0.9853, 0.2382, 0.0582], ["Se", 0.6546, 0.9072, 0.9931], ["Se", 0.6516, 0.9047, 0.1256], ["O", 0.3891, 0.6318, 0.8704], ["Be", 0.1244, 0.6593, 0.8173], ["Be", 0.5004, 0.9068, 0.4612], ["Be", 0.1613, 0.3762, 0.5939], ["N", 0.8996, 0.9075, 0.7223], ["Be", 0.6049, 0.7544, 0.4637], ["Be", 0.9601, 0.3317, 0.4254], ["Be", 0.7516, 0.1274, 0.4528], ["O", 0.6805, 0.9547, 0.6921], ["O", 0.8217, 0.2817, 0.4586], ["O", 0.6025, 0.6015, 0.5953], ["O", 0.994, 0.6773, 0.8226], ["Be", 0.8209, 0.3585, 0.6221], ["Ba", 0.9808, 0.673, 0.5751], ["Be", 0.2045, 0.609, 0.6391], ["Be", 0.1914, 0.2315, 0.8082], ["O", 0.1305, 0.3837, 0.7159], ["Be", 0.0467, 0.4736, 0.7244], ["O", 0.6455, 0.8194, 0.5194], ["Be", 0.18, 0.1282, 0.3095], ["Be", 0.9526, 0.819, 0.6857], ["O", 0.4973, 0.8987, 0.8723], ["Be", 0.9453, 0.1085, 0.4345], ["O", 0.8431, 0.3348, 0.5639], ["O", 0.6141, 0.6306, 0.4454], ["Be", 0.132, 0.7235, 0.7039], ["Be", 0.854, 0.242, 0.7023], ["O", 0.3492, 0.3559, 0.6773], ["O", 0.996, 0.021, 0.4582], ["Be", 0.0024, 0.9432, 0.3295], ["Be", 0.6313, 0.8246, 0.6569], ["Be", 0.3942, 0.4084, 0.8107], ["O", 0.0888, 0.9496, 0.8032], ["Be", 0.4327, 0.3046, 0.8686], ["Ba", 0.6345, 0.2518, 0.372], ["Be", 0.5025, 0.5925, 0.8808], ["Be", 0.0251, 0.9056, 0.4325], ["O", 0.0172, 0.2592, 0.6041], ["O", 0.7417, 0.8391, 0.6148], ["Be", 0.2922, 0.7072, 0.292], ["Be", 0.9097, 0.0073, 0.2729], ["Be", 0.4995, 0.1824, 0.7195], ["Be", 0.4175, 0.8344, 0.6172], ["O", 0.3673, 0.5889, 0.5302], ["Be", 0.976, 0.9406, 0.5105], ["O", 0.8777, 0.6062, 0.4148], ["O", 0.2454, 0.3979, 0.8084], ["O", 0.5006, 0.761, 0.6141], ["Be", 0.4073, 0.992, 0.6906], ["Ba", 0.9614, 0.3005, 0.8259], ["Be", 0.8589, 0.6607, 0.4703], ["O", 0.2684, 0.8559, 0.7086], ["Be", 0.8316, 0.0014, 0.7111], ["Be", 0.3644, 0.4547, 0.5355], ["N", 0.7968, 0.063, 0.4042], ["Be", 0.3087, 0.9502, 0.429], ["Be", 0.6282, 0.5446, 0.4926], ["O", 0.0416, 0.2639, 0.4339], ["N", 0.0132, 0.1006, 0.3207], ["O", 0.1233, 0.5437, 0.7827], ["Be", 0.5019, 0.5036, 0.4167], ["O", 0.6481, 0.3891, 0.2895], ["O", 0.3926, 0.0329, 0.3772], ["O", 0.7756, 0.9926, 0.2558], ["Be", 0.2208, 0.9574, 0.6868], ["O", 0.5366, 0.0667, 0.7297], ["O", 0.7731, 0.5731, 0.7495], ["Be", 0.5005, 0.5802, 0.7281], ["O", 0.6479, 0.7132, 0.8922], ["Be", 0.9277, 0.7535, 0.2761], ["O", 0.3654, 0.4866, 0.3978], ["O", 0.9934, 0.4575, 0.3887], ["O", 0.0553, 0.7452, 0.2634], ["O", 0.8415, 0.6989, 0.6513], ["O", 0.5969, 0.5699, 0.2365], ["Be", 0.0462, 0.6054, 0.2652], ["Be", 0.6422, 0.9526, 0.3893], ["O", 0.1885, 0.9743, 0.4251], ["Be", 0.0865, 0.0043, 0.6176], ["N", 0.9995, 0.0072, 0.5684], ["O", 0.4319, 0.4244, 0.3064], ["O", 0.885, 0.3696, 0.7348], ["N", 0.3442, 0.1056, 0.6986], ["O", 0.1058, 0.5896, 0.6804], ["Be", 0.4081, 0.3344, 0.358], ["Be", 0.7481, 0.3564, 0.6974], ["Be", 0.0604, 0.2604, 0.3144], ["Be", 0.7522, 0.7944, 0.8464], ["O", 0.5493, 0.8247, 0.426], ["O", 0.2523, 0.7604, 0.845], ["Ba", 0.5647, 0.168, 0.5689], ["O", 0.5148, 0.3794, 0.4017], ["O", 0.942, 0.8454, 0.3778], ["Be", 0.8849, 0.3849, 0.5069], ["Be", 0.3022, 0.3596, 0.2668], ["Be", 0.2492, 0.519, 0.2654], ["Be", 0.7489, 0.7854, 0.7418], ["Be", 0.4264, 0.9439, 0.3405], ["N", 0.753, 0.2135, 0.653], ["O", 0.5121, 0.4885, 0.7692], ["O", 0.284, 0.195, 0.3569], ["N", 0.242, 0.3192, 0.5606], ["O", 0.3569, 0.8759, 0.4634], ["O", 0.1974, 0.3871, 0.3049], ["Be", 0.3136, 0.2862, 0.6117], ["O", 0.4654, 0.4497, 0.8728], ["O", 0.1818, 0.1504, 0.6347], ["O", 0.9099, 0.1543, 0.725], ["O", 0.3622, 0.5766, 0.727], ["Be", 0.2296, 0.4866, 0.7645], ["Be", 0.5414, 0.4579, 0.5761], ["Be", 0.0932, 0.1768, 0.5831], ["O", 0.691, 0.7996, 0.7951], ["O", 0.9024, 0.8542, 0.8628], ["O", 0.4891, 0.4399, 0.5167], ["O", 0.5682, 0.9671, 0.342], ["O", 0.6268, 0.7009, 0.6976], ["O", 0.9965, 0.5234, 0.4869], ["Ba", 0.4904, 0.824, 0.7655], ["Be", 0.3591, 0.6384, 0.586], ["Be", 0.7929, 0.4996, 0.2948], ["O", 0.7867, 0.0599, 0.567], ["Be", 0.6244, 0.4601, 0.7497], ["O", 0.1424, 0.16, 0.7408], ["O", 0.4823, 0.9779, 0.6383], ["Be", 0.1794, 0.8605, 0.2923], ["N", 0.5971, 0.3368, 0.7116], ["O", 0.9263, 0.2633, 0.3227], ["Be", 0.9519, 0.5327, 0.4295], ["O", 0.9641, 0.8068, 0.4865], ["O", 0.8284, 0.4733, 0.6532], ["Be", 0.6308, 0.0607, 0.6764], ["Be", 0.8776, 0.6941, 0.3695], ["Be", 0.9949, 0.8113, 0.8318], ["O", 0.0512, 0.1445, 0.8405], ["O", 0.9145, 0.8771, 0.2726], ["O", 0.3313, 0.2414, 0.8224], ["O", 0.3687, 0.633, 0.3085], ["O", 0.4967, 0.2212, 0.8854], ["O", 0.0939, 0.8986, 0.652], ["Ba", 0.2543, 0.6107, 0.4494], ["Be", 0.34, 0.4965, 0.3387], ["O", 0.161, 0.975, 0.3166], ["O", 0.9191, 0.4841, 0.2893], ["Be", 0.6858, 0.9687, 0.5263], ["Be", 0.0642, 0.2293, 0.7195], ["Be", 0.0397, 0.0023, 0.753], ["Be", 0.3673, 0.759, 0.8721], ["Be", 0.9152, 0.6397, 0.7696], ["Be", 0.2551, 0.187, 0.6935], ["Be", 0.6138, 0.7422, 0.5754], ["O", 0.254, 0.5087, 0.627], ["Ba", 0.3468, 0.0231, 0.8171], ["O", 0.3027, 0.8413, 0.3062], ["Be", 0.8479, 0.968, 0.5858], ["Be", 0.5639, 0.4526, 0.2762], ["O", 0.8201, 0.6412, 0.3126], ["Ba", 0.6394, 0.7599, 0.3097], ["O", 0.1746, 0.5993, 0.2574], ["Be", 0.4815, 0.3329, 0.671], ["Be", 0.7094, 0.6925, 0.6389], ["Ba", 0.2424, 0.2294, 0.4604], ["Be", 0.8626, 0.2058, 0.5937], ["O", 0.998, 0.7123, 0.7201], ["Be", 0.2829, 0.4543, 0.684], ["O", 0.3187, 0.4677, 0.2224], ["Be", 0.0106, 0.9992, 0.8428], ["O", 0.7604, 0.5599, 0.5101], ["Be", 0.9556, 0.408, 0.3305], ["O", 0.4769, 0.3224, 0.6076], ["Be", 0.845, 0.5942, 0.6886], ["O", 0.2751, 0.725, 0.599], ["Be", 0.8886, 0.1267, 0.351], ["O", 0.2468, 0.206, 0.2544], ["Be", 0.2594, 0.0468, 0.3689], ["O", 0.6232, 0.0339, 0.4878], ["H", 0.7556, 0.0638, 0.2608], ["H", 0.668, 0.5933, 0.2112], ["H", 0.199, 0.1698, 0.2218], ["H", 0.4147, 0.5258, 0.2166], ["H", 0.5726, 0.2608, 0.9088], ["H", 0.575, 0.905, 0.8896], ["H", 0.3136, 0.548, 0.8562], ["H", 0.6975, 0.6943, 0.9186]]}, "definitions": "The barrier for holes is the channel's valence edge less the insulator's, and that for electrons is the insulator's conduction edge less the channel's. By our own rule, the glass's valence edge passes over one filled level for every 20 anions, which in oxides usually puts it 0.2 to 0.7 eV under the highest, and with nitrogen can put it further. Its conduction edge passes over up to as many empty levels that are spread over fewer than ten atoms.", "run_times": ["r²SCAN and HSE06 on the channel in our DFT code, 2 runs (3 to 12 atoms): 10 to 58 s each on 16 vCPUs (AMD EPYC).", "melt, quench and vibrations of the glass with PET-MAD, 6 runs (143 atoms): 3,518 to 4,256 s each on 4 vCPUs (AMD EPYC).", "r²SCAN relaxation of the glass in our DFT code, 6 runs (143 atoms): 93 to 557 s each on 16 vCPUs (AMD EPYC, Intel Xeon).", "levels of the glass in our DFT code, once with HSE06 and twice with dielectric-dependent PBE0, 6 runs (143 atoms): 152 to 284 s each on 16 vCPUs (AMD EPYC, Intel Xeon).", "melt and quench of the film with PET-MAD, 16 runs (184 atoms): 2,862 to 7,077 s each on 4 vCPUs (AMD EPYC).", "relaxation of the sheet on the film with PET-MAD and D3, 16 runs (220 atoms): 398 to 995 s each on 4 vCPUs (AMD EPYC, Intel Xeon).", "r²SCAN+rVV10 relaxation of the stack in our DFT code, 16 runs (220 atoms): 69 to 180 s each on 16 vCPUs (AMD EPYC, Intel Xeon)."]}